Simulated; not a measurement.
{"formula": "Ho2O3", "space_group": "Ia-3", "property": "orbital make-up of the electronic states", "method": {"name": "r²SCAN, with Löwdin's projections of the states", "program": "our DFT code", "known_error": "In our tests on 61 crystals, our DFT code and VASP agreed within 0.05 eV on a centre and 1 point on a share nine times in ten, but another choice of orbitals often changes a share by 10 to 60% of itself, and typically moves a centre by 0.1 eV, or by 0.3 for an early metal's d and 0.7 for a metal's p."}, "notes": ["Our DFT code projects the states on free atoms' orbitals, made orthogonal by Löwdin's method, and our own script averages over energy, so counts and shares are approximate.", "A shell's centre is the mean energy of the middle 80% of its filled states, over all its element's atoms, and its marks are the means around their 10% and 90% points. Its count includes its share of the bonds, so a formally empty shell has one too.", "What a shell has below the lowest energy that is counted, as in the 2s bands of N, O and F, is left out, so its count can be short.", "Energies are from the valence-band top, and states are counted down to −12 eV. A shell may have gaps between its marks, so its centre is a mean and needn't be a level. Weight in a distant band can pull a mark far out, and the centre too.", "The shares of the highest filled and the lowest empty state are means over any states that are degenerate with them. Those within 0.3 eV can differ, since a flatter band nearby can outweigh that state.", "The d shell of Ho is wide enough to take in part of the neighbours' states, so its weight in the filled states can be too high.", "The remaining notes are on the crystal's structure and ground state.", "Ho is calculated as trivalent, with its 4f electrons held in the core, so their moment and levels are left out. Its PAW file is pslibrary's, regenerated with an added f projector that was set by agreement with VASP.", "The gap in r²SCAN is usually too narrow, but the 4f levels that are left out, above all Pr's and Tb's, can really lie inside a wide gap, and make the real one narrower still."], "caution": "Some of these results are doubtful; see the notes after them.", "structure": {"cell": {"a": 10.526}, "sites": [["Ho", "8a", 0, 0, 0], ["Ho", "24d", 0.2827, 0, 0.25], ["O", "48e", 0.0984, 0.1411, 0.6297]], "relaxed_in": "r²SCAN", "starting_structure": "a measured one from the Crystallography Open Database"}, "values": {"filled_shells": {"Ho 5d": {"electrons_per_atom": 1.2, "centre_eV": -2.0, "lower_mark_eV": -2.9, "upper_mark_eV": -0.9}, "O 2p": {"electrons_per_atom": 4.9, "centre_eV": -1.41, "lower_mark_eV": -2.6, "upper_mark_eV": -0.3}}, "shares_within_0.3_eV_of_the_valence_band_top_percent": {"O 2p": 95, "Ho 5d": 3, "the rest": 3}, "shares_within_0.3_eV_of_the_conduction_band_bottom_percent": {"Ho 5d": 22, "O 2p": 8, "the rest": 70}, "shares_of_the_highest_filled_state_percent": {"O 2p": 96, "Ho 5d": 1, "the rest": 2}, "shares_of_the_lowest_empty_state_percent": {"Ho 5d": 19, "O 2p": 6, "the rest": 76}}, "ground_state": {"method": "r²SCAN", "program": "our DFT code", "energy_above_hull_meV_per_atom": 0, "magnetic_order_without_4f_moments": "none"}, "notes_on_the_results": {"notes": ["The rest of the states lies in shells that aren't named, such as most elements' outer s, or in no orbital, as between the atoms. At the conduction-band bottom it is so large that the named shells are a poor description. Most metals' empty p shells aren't projected on, so their neighbours' counts and shares take in part of that weight.", "The remaining notes are on the crystal's structure and ground state.", "Learned potentials relaxed some other structures of this formula and put them higher, and DFT didn't calculate them, so one may still be lower."]}, "run_times": {"this_property": ["Our DFT code, r²SCAN single point with density of states (40 atoms, 4×4×4 k-mesh, 8×8×8 k-mesh for the density of states): 61 s on 16 vCPUs (AMD EPYC)."]}}